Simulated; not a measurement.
{"formula": "Ba2In3Al4Sn", "space_group": "P-4m2", "property": "optical response and colour of a metal", "method": {"name": "r²SCAN", "program": "dft", "known_error": "In our tests on 21 metals, its reflectance near 633 nm missed the measured one by 4 percentage points in the median, but by 19 to 28 in copper, TiN and AuAl₂, and in an earlier test by 38 in VN."}, "notes": ["The spectrum is that of independent particles, without local fields or spin–orbit coupling. The free electrons' damping isn't calculated, but taken as 0.1 eV. The transitions between bands are smeared by 0.1 eV, and their lifetimes, which would smooth peaks and dips, are left out.", "A reflectance is a flat surface's at normal incidence, and the colour is that of its mirror reflection in daylight. They and ε are means over polarisations. The film is free-standing and has that mean ε, and the sunlight is AM1.5G. The sphere is far smaller than the wavelength, and a value for a range is a mean over photon energy.", "The lowest plasmon is taken as the first energy at which ε₁ rises through zero with an ε₂ under 2, or under 5 if that zero is sharp. The strongest peak of energy loss can lie far higher. Over 8 eV ε₁ often grazes zero, so the plasmon can be many eV wide, and another zero could have counted. Its energy hasn't been tested against measurement."], "structure": {"cell": {"a": 4.859, "c": 11.403}, "sites": [["Ba", "2g", 0, 0.5, 0.2528], ["In", "1a", 0, 0, 0], ["In", "2g", 0, 0.5, 0.6292], ["Al", "1c", 0.5, 0.5, 0.5], ["Al", "1d", 0, 0, 0.5], ["Al", "2g", 0, 0.5, 0.8695], ["Sn", "1b", 0.5, 0.5, 0]], "relaxed_in": "r²SCAN", "starting_structure": "a calculated one from the Alexandria database"}, "values": {"unscreened_plasma_energy_of_free_electrons_eV": 4.55, "least_unscreened_plasma_energy_over_polarisations_eV": 1.81, "polarisation_of_plasmon_and_onset": "across c", "lowest_plasmon_eV": 11.3, "interband_onset_eV": null, "reflectance_percent": {"450 nm": 63, "550 nm": 61, "633 nm": 60, "650 nm": 60}, "permittivity_at_633_nm": {"ε1": 0.37, "ε2": 30}, "interband_ε2": {"0.5 eV": 33, "0.75 eV": 26, "1 eV": 20, "1.25 eV": 24, "1.5 eV": 28, "2 eV": 29, "3 eV": 15, "5 eV": 4.2}, "colour_CIELAB": {"L*": 83, "a*": 0, "b*": -2, "C*": 2}, "sunlight_absorbed_by_an_opaque_piece_percent": 38, "daylight_through_a_10_nm_film_percent": 15, "width_of_hyperbolic_range_eV": 0.17, "absorption_of_a_small_sphere_in_water_um2_per_um3": {"400 to 700 nm": 11, "700 to 1350 nm": 4.3}, "mean_interband_ε2_from_800_to_2500_nm": 25}, "ground_state": {"method": "r²SCAN", "program": "dft", "energy_above_hull_meV_per_atom": 42, "magnetic_order": "none"}, "notes_on_the_results": {"notes": ["The free electrons' plasma energy is 4.55 eV (5.4 across c and 1.8 along c). The plasmon is given for light polarised across c, where the crystal conducts best. That polarisation's ε₁ first rises through zero at 1.63 eV, but with an ε₂ of 27 that is too damped to count as a plasmon. The lowest zero that is sharp, or has little loss, is the plasmon at 11.30 eV.", "Up to 8 eV, the mean ε₂ of the transitions between bands has a local peak of 30 at 1.8 eV. For light polarised across c, the ε₂ of the transitions between bands is already over 1 at 0.3 eV, the lowest energy that is looked at, so no onset is given. A clear window, in which it stays under 1 just above the plasmon, is looked for only where the plasmon lies under 5 eV.", "At 633 nm, by axis, ε is −2.5 + 28i across c and 6.1 + 34i along c.", "The absorption of a small sphere of it in water has no strong, clear peak between 0.5 and 5 eV, but rises to 106 μm² per μm³ by 5 eV. The sphere's plasmon needs ε₁ near −3.5 and a small ε₂.", "From 0.55 eV to 0.72 eV the crystal is hyperbolic: ε₁ is negative for one polarisation and positive for another, and in both larger in size than ε₂. The loss matters least at 0.60 eV, where ε is −60 + 52i across c and 19 + 16i along c. Its lower end is set by the positive ε₁, and just beyond it ε is 17 + 17i along c. Its upper end is set by the negative ε₁, and just beyond it ε is −40 + 41i across c."]}, "run_times": {"this_property": ["r²SCAN single point with independent-particle optics (10 atoms, 256 k-points, 128-point k-mesh for the optics, 128 bands, k·p interpolation between the k-points): 1.8 min on 4 vCPUs (AMD EPYC)."]}}